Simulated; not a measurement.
{"formula": "BeGeN2", "space_group": "Pna2_1", "property": "point defect", "of": {"defect": "Be on Ge's site"}, "method": {"name": "r²SCAN supercell at one k-point, searched from several starting structures in PBEsol, corrected for its size, and set against HSE06's band edges", "program": "VASP 6.6.1, with our DFT code for the band edges and the permittivity, and pydefect 0.10.1 for the correction", "known_error": "This sort of defect wasn't checked systematically, but donors' levels deeper than 0.1 eV were 0.4 eV from measured ones on average, and anion vacancies' 0.6 eV, and localised holes were up to 0.8 eV too deep; formation energies were 0.5 eV off for Schottky and Frenkel pairs, nearly all in halides, and a like calculation of neutral oxygen vacancies was 0.8 eV off."}, "notes": ["Charges from 0 to −2 were calculated, in a supercell of 128 atoms whose images lie 11.3 Å apart. There, at one mean-value k-point, away from Γ, VASP relaxed eight defect structures with PBEsol, and then, with r²SCAN, the best at each charge that the defect held. A relaxation stops, often at its first step in the second functional, once it is predicted to gain under 4 meV more in the first or 8 meV in the second, and that gain is counted. One that runs out of steps may have up to 50 meV left. The size correction (after Kumagai and Oba) uses a static permittivity of 8.6 to 9.8 by axis.", "The remaining notes are on the crystal's structure and ground state.", "The gap in r²SCAN is typically 20 to 30% too narrow, by our tests."], "caution": "Some of these results are doubtful; see the notes after them.", "structure": {"cell": {"a": 5.144, "b": 5.906, "c": 4.838}, "sites": [["Be", "4a", 0.0803, 0.1251, 0], ["Ge", "4a", 0.09, 0.6246, -0.0002], ["N", "4a", 0.0739, 0.1171, 0.366], ["N", "4a", 0.0892, 0.6326, 0.3856]], "relaxed_in": "r²SCAN", "starting_structure": "a calculated one from the Materials Project"}, "values": {"host_band_gap_eV": 5.03, "stable_charges": [0, -1, -2], "further_charges_may_be_stable": true, "transition_levels": [{"charges": "0/-1", "above_valence_band_eV": null, "below_conduction_band_eV": null}, {"charges": "-1/-2", "above_valence_band_eV": 1.57, "below_conduction_band_eV": 3.46, "kind": "hole localised at the defect"}], "formation_energy_with_fermi_level_at_valence_band_top_eV": {"0": null, "-1": 4.65, "-2": 6.22}, "formation_energy_with_fermi_level_in_mid_gap_eV": 1.19, "growth_for_these_energies": {"chemical_potentials_from_elements_at_0_K_eV": {"Be": -1.52, "Ge": 0.0}, "in_equilibrium_with": ["elemental Ge", "solid Be₃N₂ from the Materials Project"]}, "unpaired_electrons": {"-1": 1, "-2": 0}, "capture_of_a_carrier": {"charge_before": -1, "captures": "electron", "zero_phonon_line_eV": 3.46, "relaxation_energy_eV": 1.01, "mean_phonon_energy_meV": 70, "huang_rhys_factor": 14.5, "classical_barrier_to_nonradiative_capture_eV": 1.49, "emission_peak_if_radiative_eV": 2.45, "emission_width_at_300_K_eV": 0.67}}, "ground_state": {"method": "r²SCAN", "program": "our DFT code", "energy_above_hull_meV_per_atom": 0, "magnetic_order": "none"}, "notes_on_the_results": {"notes": ["Aligned by the mean electrostatic potential, HSE06's valence-band top lies 0.60 eV below r²SCAN's, and its conduction-band bottom 0.24 eV above r²SCAN's, whose gap is 4.18 eV with the supercell's settings. Unless it is said below, a deep level stays put while those edges move, so its depth changes by that edge's shift.", "The level (0/−1) isn't given: a further hole may well be held like the one before it, but this method can't show how deeply. At the level (−1/−2) the hole is localised on a single N (one with 3 Be and 1 Ge neighbours). Its energy is taken from the orbital that it empties, in the distorted cell with that orbital filled, since r²SCAN would spread it out, and moves with the valence-band top from r²SCAN to HSE06. It isn't known whether the defect can turn positive.", "At a charge of −2, it has 4 N at 1.76 to 1.81 Å, where Ge had 4 N at 1.86 Å. At a charge of −1 the defect has the localised hole. 60% of its orbital is on one N. The N's 3 bonds to Be, of 1.70 to 1.79 Å, lengthen by between 0.01 and 0.55 Å, and its bond to Ge, of 1.81 Å, lengthens by 0.03 Å. The N moves 0.27 Å relative to those neighbours.", "At a charge of 0 it or the atoms near it can rearrange, but the best such structure that was found misses being stable by 0.19 eV where it comes nearest: it has 3 N at 1.62 to 1.66 Å, where Ge had 4 N at 1.86 Å (of which 1 N is now 2.09 Å away), and lies 0.4 Å off the site, and one N atom has moved 1.0 Å off its site.", "By these energies the crystal can't form from N₂ at 1000 K and 1 bar (−1.03 eV for N), so the growth that needs the least of that gas is taken, whether or not it is the best.", "At a charge of −1 the defect can capture an electron from the conduction-band bottom, which frees 3.46 eV. The atoms then move, by 1.6 amu^½ Å in mass-weighted distance, and give 1.01 eV to phonons, so the emission peaks at 2.45 eV. Of that relaxation, 0.15 eV is the correction for the cell's size, mostly for the ions' polarisation beyond it. The motion and its forces are only those within the cell. By the forces that set off that motion, the phonons' mean energy is 70 meV, and so the Huang–Rhys factor is 14. That makes the band 0.62 eV wide at half its height in the cold, and 0.67 eV at 300 K. The two states' parabolas cross 1.5 eV up, which is the classical barrier to capture without light. Any error in HSE06's gap passes into these energies. Stiff modes rule the phonons' mean energy, so the Huang–Rhys factor is a lower bound. In our tests in GaN, this method's emission peaks were 0.15 to 0.9 eV too low.", "These further numbers aren't settled. By r²SCAN's own states, at 0, −1 and −2, without the trapped one, (0/−1) lies 0.15 eV above the valence-band top.", "These numbers aren't settled, and are only for information. With the Fermi level at the valence-band top, the formation energy came out at 4.53 eV or less at a charge of 0. A bound isn't a run's energy, but that of the next charge with a weakly bound carrier added.", "With the Fermi level less than 1.92 eV below the conduction-band bottom its energy is below zero, so it would form until it had pushed the Fermi level back.", "Only the nearest neighbours are listed, so longer bonds may be left out. HSE06 often makes so wide a gap too narrow, by a few tenths of an eV or, in the widest, by over 2 eV, so levels may lie further from one edge or both than is given, and one just inside the true gap may be missed. The edges' error also passes into the formation energies of charged states, and of those with a shallow or localised carrier."]}, "run_times": {"this_property": ["Our DFT code, r²SCAN single point (16 atoms, 72 k-points): 6 s on 4 vCPUs (AMD EPYC).", "Our DFT code, HSE06 single point (16 atoms, 36 k-points): 20 s on 16 vCPUs (AMD EPYC).", "Our DFT code, r²SCAN single point with band energies (16 atoms, 128 k-points, bands at 4 k-points): 9 s on 4 vCPUs (AMD EPYC).", "Our DFT code, r²SCAN DFPT Γ-point phonons, permittivity and Born charges with their ground state (16 atoms, 72 k-points, further k-points of its own for the field's response): 29 s on 16 vCPUs (AMD EPYC).", "pydefect, finite-size charge corrections, 14 runs: 2 to 8 s each on 4 vCPUs (AMD EPYC), summing to 53 s.", "Its runs, timed or not, include those on the perfect crystal, and any on an element, but not those behind its hull of competing phases."]}}